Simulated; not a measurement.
{"formula": "Sc2Zn5In", "space_group": "Cmcm", "property": "electric field gradients and quadrupole couplings", "method": {"name": "r²SCAN", "program": "dft", "known_error": "In our tests on 74 crystals, 83 quadrupole couplings of various elements lay typically 10% from the measured ones, and within 25% four times in five, though small ones can be far off."}, "notes": ["The gradients are for atoms at rest. Vzz is the tensor's principal value of largest size. A coupling is the size of eQVzz/h, for the isotope's tabulated quadrupole moment Q (Stone, IAEA, INDC(NDS)-0833, 2021). A site's number counts its element's sites in the structure's order.", "Spin–orbit coupling is left out, which can move the gradients at and beside In. In our tests it moved some heavy elements' by next to nothing, and Bi's in Bi₂Se₃ by over half."], "caution": "Some of these results are doubtful; see the notes after them.", "structure": {"cell": {"a": 4.078, "b": 15.615, "c": 8.942}, "sites": [["Sc", "4a", 0, 0, 0], ["Sc", "4c", 0, 0.1932, 0.25], ["Zn", "4c", 0, 0.3783, 0.25], ["Zn", "8f", 0, 0.1957, 0.6058], ["Zn", "8f", 0, 0.3539, 0.5216], ["In", "4c", 0, 0.543, 0.25]], "relaxed_in": "r²SCAN", "starting_structure": "a calculated one from the Alexandria database"}, "values": {"sites": {"Sc1": {"Vzz_1e21_V_per_m2": 2.4, "asymmetry": 0.97, "isotope": "45Sc", "quadrupole_coupling_size_MHz": 12.8, "highest_NQR_line_MHz": 2.46}, "Sc2": {"Vzz_1e21_V_per_m2": 1.0, "asymmetry": 0.53, "isotope": "45Sc", "quadrupole_coupling_size_MHz": 5.32, "highest_NQR_line_MHz": 1.11}, "Zn1": {"Vzz_1e21_V_per_m2": 3.67, "asymmetry": 0.64, "isotope": "67Zn", "quadrupole_coupling_size_MHz": 10.8, "highest_NQR_line_MHz": 3.04}, "Zn2": {"Vzz_1e21_V_per_m2": 3.4, "asymmetry": 0.29, "isotope": "67Zn", "quadrupole_coupling_size_MHz": 10.0, "highest_NQR_line_MHz": 2.96}, "Zn3": {"Vzz_1e21_V_per_m2": 2.8, "asymmetry": 0.16, "isotope": "67Zn", "quadrupole_coupling_size_MHz": 8.26, "highest_NQR_line_MHz": 2.47}, "In": {"Vzz_1e21_V_per_m2": 2.94, "asymmetry": 0.73, "Vzz_axis": "along a", "isotope": "115In", "quadrupole_coupling_size_MHz": 54.9, "highest_NQR_line_MHz": 8.74}}}, "ground_state": {"method": "r²SCAN", "program": "dft", "energy_above_hull_meV_per_atom": 58, "magnetic_order": "none"}, "notes_on_the_results": {"notes": ["By Löwdin's projections, In's p orbital along the axis of Vzz holds 1.03 electrons, and the two across it 1.12 each on average. These counts move charge from anions to cations, so they compare only between sites with like neighbours, and to about 0.03 electron. In our tests an imbalance of under 0.2 electron followed the gradient poorly.", "At Sc1, Sc2, Zn1, Zn2 and Zn3, a coarser mesh of k-points may change the gradient by up to a quarter, or by 0.04 × 10²¹ V/m² where it is small.", "Where the asymmetry is near 1, Vzz's sign and axis say little."]}, "run_times": {"this_property": ["r²SCAN single point with electric field gradients, 2 runs (16 atoms): 21 s (400 k-points) and 42 s (640 k-points) on 16 vCPUs (Intel Xeon).", "r²SCAN single point (16 atoms, 400 k-points): 28 s on 16 vCPUs (Intel Xeon).", "Together these used 24 vCPU-minutes."]}}